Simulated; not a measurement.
{"formula": "Ba3SrCa4", "space_group": "I4/mmm", "property": "relaxed structure and formation energy", "method": {"name": "r²SCAN", "program": "dft", "known_error": "On alloys and other crystals with few anions or none in our tests, it missed measured formation enthalpies by 0.05 eV per atom and volumes by 1.5% on average. Its competing phases and elements may have used any of our builds. Put on one zero, their energies agreed within 0.13 meV per atom in nine of ten, but about one magnetic run in fifty ended in another state."}, "notes": ["DFT took every step of the relaxation. No distortion of lower symmetry was looked for, except any that an order of spins or orbitals brings, so the crystal may be unstable against one.", "The hull is built from a list of measured and predicted phases of these elements, in the same method. Most of those were relaxed by a learned potential and then loosely by DFT, which in a few left the potential's cell as it was.", "The states at the Fermi level are averaged over about 0.1 eV.", "A label such as Ba1 counts that element's sites, in the structure's order.", "The formation energy is relative to bcc Ba, fcc Sr (ferromagnetic in r²SCAN, unlike the real metal; the moments lower that metal by about 8 meV per Sr atom) and fcc Ca."], "caution": "Some of these results are doubtful; see the notes after them.", "values": {"formation_energy_eV_per_atom": 0.04, "energy_above_hull_meV_per_atom": 51, "cohesive_energy_eV_per_atom": 1.99, "band_gap_eV": 0.0, "states_at_fermi_level_per_eV_per_atom": 1.36, "unenhanced_sommerfeld_coefficient_mJ_per_K2_per_mol_of_atoms": 3.21, "density_g_per_cm3": 2.58, "volume_Å3_per_atom": 53.17, "magnetic_order": "ferrimagnetic", "kind_of_order_is_decided_in_this_method": false, "net_moment_μB_per_formula_unit": 0.02, "dimensions_of_bonding": 3, "is_polar": false, "nearest_neighbours_Å": {"Ba–Ca": 4.16, "Sr–Ca": 4.16}, "neighbours": {"Ba1": "8 Ca at 4.16 Å and 4 Sr at 4.26 Å [cuboctahedron]", "Ba2": "8 Ca (4 at 4.22 and 4 at 4.26 Å) and 4 Ba at 4.26 Å [cuboctahedron]", "Sr": "8 Ca at 4.16 Å and 4 Ba at 4.26 Å [cuboctahedron]", "Ca": "6 Ba (2 at 4.16, 2 at 4.22 and 2 at 4.26 Å), 2 Sr at 4.16 Å and 4 Ca at 4.26 Å [cuboctahedron]"}, "lowest_mixture_of_other_formulas": [{"formula": "Ca", "share_of_atoms": 0.466}, {"formula": "Ba13Sr2", "space_group": "P-1", "share_of_atoms": 0.433, "formation_energy_eV_per_atom": -0.022, "structure_is_from": "Alexandria"}, {"formula": "Sr2Ca", "space_group": "P-3m1", "share_of_atoms": 0.101, "formation_energy_eV_per_atom": -0.01, "structure_is_from": "our own calculations"}], "energy_above_that_mixture_meV_per_atom": 51, "lower_form_from_a_second_start": {"space_group": "I4/mmm", "cell": {"a": 6.737, "c": 18.775}, "sites": [["Ba", "2a", 0, 0, 0], ["Ba", "4e", 0, 0, 0.2521], ["Sr", "2b", 0, 0, 0.5], ["Ca", "8g", 0, 0.5, 0.1218]]}}, "structure": {"cell": {"a": 6.03, "c": 23.396}, "sites": [["Ba", "2a", 0, 0, 0], ["Ba", "4e", 0, 0, 0.2514], ["Sr", "2b", 0, 0, 0.5], ["Ca", "8g", 0, 0.5, 0.1226]], "relaxed_in": "r²SCAN", "before_relaxation": {"source": "a calculated one from the Alexandria database", "space_group": "I4/mmm", "cell": {"a": 6.069, "c": 22.407}, "sites": [["Ba", "2a", 0, 0, 0], ["Ba", "4e", 0, 0, 0.2506], ["Sr", "2b", 0, 0, 0.5], ["Ca", "8g", 0, 0.5, 0.1228]]}}, "notes_on_the_results": {"notes": ["Its moments are too faint for the states to be ranked, so the kind of order isn't decided.", "A second start reached a lower form with another magnetic state, so the kind of order isn't decided.", "Started from a learned potential's guess instead, DFT relaxes the crystal into another form, with space group I4/mmm and 53.26 Å³ per atom, which is 9 meV per atom lower. That form is antiferromagnetic, with moments of up to 0.06 μB within atomic spheres.", "Neighbours in that form: Ba1 has 8 Ca at 4.07 Å, 2 Ba at 4.73 Å and 4 Sr at 4.76 Å. Ba2 has 8 Ca (4 at 4.12 and 4 at 4.16 Å), 1 Sr at 4.65 Å and 5 Ba (1 at 4.73 and 4 at 4.76 Å). Sr has 8 Ca at 4.07 Å and 6 Ba (2 at 4.65 and 4 at 4.76 Å). Ca has 6 Ba (2 at 4.07, 2 at 4.12 and 2 at 4.16 Å) and 2 Sr at 4.07 Å.", "The other values and the later notes are of the crystal, and not of that form.", "Another structure of this formula, one from Alexandria in space group Pmn2_1, lies 51 meV per atom below the crystal. That structure has a formation energy of −0.011 eV per atom and 52.6 Å³ per atom, and is listed with 16 atoms in its primitive cell. On its own mesh of k-points, that structure's gap is zero in r²SCAN.", "DFT often gives a metal weak moments that the real one lacks, so this one's may not be real."]}, "run_times": {"relaxation_and_ground_state": ["The learned potential PET-MAD, first guess at the structure, which DFT may not use (8 atoms): 12 s on 4 vCPUs (AMD EPYC).", "r²SCAN single point, 14 runs: from 10 s (8 atoms, 72 k-points, light settings) to 85 s (8 atoms, 72 k-points, spin-polarised, light settings) on 4 vCPUs (Intel Xeon), summing to 10 min.", "r²SCAN relaxation (8 atoms, 100 k-points, 8 steps): 47 s on 4 vCPUs (Intel Xeon).", "r²SCAN relaxation, 8 runs: from 18 s (8 atoms, 100 k-points, spin-polarised, 6 steps) to 1.8 min (16 atoms, 128 k-points, spin-polarised, 4 steps) on 16 vCPUs, summing to 6.2 min.", "r²SCAN single point with band energies (8 atoms, 243 k-points, bands at 60 k-points, spin-polarised): 30 s on 16 vCPUs (Intel Xeon).", "Together these used 2.5 vCPU-hours."]}}